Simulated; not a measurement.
{"formula": "Hf4Fe4Ge7", "space_group": "I4/mmm", "property": "orbital make-up of the electronic states", "method": {"name": "r²SCAN, with Löwdin's projections of the states", "program": "our DFT code", "known_error": "In our tests on 61 crystals, our DFT code and VASP agreed within 0.05 eV on a centre and 1 point on a share nine times in ten, but another choice of orbitals often changes a share by 10 to 60% of itself, and typically moves a centre by 0.1 eV, or by 0.3 for an early metal's d and 0.7 for a metal's p."}, "notes": ["Our DFT code projects the states on free atoms' orbitals, made orthogonal by Löwdin's method, and our own script averages over energy, so counts and shares are approximate.", "A shell's centre is the mean energy of the middle 80% of its filled states, over all its element's atoms, and its marks are the means around their 10% and 90% points. Its count includes its share of the bonds, so a formally empty shell has one too.", "Energies are from the Fermi level, and states are counted down to −12 eV, or −17 for Hf 5d, Ge 4s and Ge 4p. A shell may have gaps between its marks, so its centre is a mean and needn't be a level. Weight in a distant band can pull a mark far out, and the centre too.", "Densities of states are of both spins, and are converged to about 5%, except beside narrow peaks and in dips. Those at the Fermi level are averaged over about 0.1 eV, so beside a steep edge they take in its tail.", "The rest of the states lies in shells that aren't named, such as most elements' outer s, or in no orbital, as between the atoms. Most metals' empty p shells aren't projected on, so their neighbours' counts and shares take in part of that weight.", "These states are calculated without spin–orbit coupling, which would split Hf 5d.", "The remaining notes are on the crystal's structure and ground state.", "r²SCAN puts the magnetic metals Cr, Fe and Co too low in energy beside many of their compounds, so one that has been made can seem unstable, most of all where that element is among its competing phases.", "r²SCAN can give a metal moments that are too large, or that the real one lacks, and can choose the wrong order."], "structure": {"cell": {"a": 13.399, "c": 5.129}, "sites": [["Hf", "8h", 0.3635, 0.3635, 0], ["Hf", "8i", 0.1934, 0, 0], ["Fe", "16k", 0.1489, 0.6489, 0.25], ["Ge", "4e", 0, 0, 0.2498], ["Ge", "8h", 0.2043, 0.2043, 0], ["Ge", "8i", 0.4066, 0, 0], ["Ge", "8j", 0.2138, 0.5, 0]], "relaxed_in": "r²SCAN", "starting_structure": "a calculated one from the Materials Project"}, "values": {"filled_shells": {"Hf 5d": {"electrons_per_atom": 3.2, "centre_eV": -2.78, "lower_mark_eV": -7.7, "upper_mark_eV": -0.5}, "Fe 3d": {"electrons_per_atom": 6.9, "centre_eV": -2.55, "lower_mark_eV": -4.6, "upper_mark_eV": -0.7}, "Ge 4s": {"electrons_per_atom": 1.4, "centre_eV": -9.35, "lower_mark_eV": -11.8, "upper_mark_eV": -4.5}, "Ge 4p": {"electrons_per_atom": 3.0, "centre_eV": -3.88, "lower_mark_eV": -7.8, "upper_mark_eV": -1.4}}, "states_at_the_fermi_level_per_eV_per_atom": 0.43, "mean_states_per_eV_per_atom_in_ranges_from_the_fermi_level": {"−1.5 to 0 eV": 0.59, "−0.3 to 0 eV": 0.51, "0 to 0.3 eV": 0.35, "0 to 1.5 eV": 0.56}, "shares_at_the_fermi_level_percent": {"Fe 3d": 44, "Hf 5d": 37, "Ge 4p": 13, "Ge 4s": 2, "the rest": 4}, "states_at_the_fermi_level_per_eV_per_atom_of_its_element": {"Hf 5d": 0.61, "Fe 3d": 0.72, "Ge 4s": 0.015, "Ge 4p": 0.12}}, "ground_state": {"method": "r²SCAN", "program": "our DFT code", "energy_above_hull_meV_per_atom": 10, "magnetic_order": "antiferromagnetic"}, "notes_on_the_results": {"notes": ["Within 1.5 eV of the Fermi level the density of states, per eV and atom and averaged over about 0.1 eV, is highest (0.94) at +1.25 eV. Within 1.5 eV of the Fermi level it is lowest (0.30) at +0.35 eV."]}, "run_times": {"this_property": ["Our DFT code, r²SCAN single point with density of states (60 atoms, 63 k-points, 325-point k-mesh for the density of states, spin-polarised): 13 min on 16 vCPUs (AMD EPYC)."]}}